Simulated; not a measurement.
{"material": "amorphous Al₀.₆B₀.₄O₁.₅ on GaN", "family": "amorphous insulators on GaN and silicon carbide", "design": {"channel": "GaN", "host": "Al", "guest": "B", "share": 0.4, "nitrogen": 0}, "what": "one periodic stack of amorphous Al₀.₆B₀.₄O₁.₅ and GaN(0001), with two interfaces", "formula": "Al31Ga120B21H18N120O87", "method": "Quenched from the melt with the learned potential PET-MAD, and partly relaxed in r²SCAN with the channel's inner planes held. The barriers use this stack's line-up, HSE06 edges for the channel, and dielectric-dependent PBE0 edges for the vibrating glass. The channel is two mirrored halves, whose backs are capped with hydrogen and face each other across a gap.", "check_against_measurements": {"summary": "Barriers for holes were compared with 18 photoemission values from three groups, mostly of simple oxides on GaN. A change of insulator within one group's values was 0.63 eV off, against 1.03 eV for predicting no change, but among the metal oxides alone it was hardly better than predicting no change. Barriers for electrons failed the same check (1.6 eV off, no better than no change), and oxynitrides, the interface's own dipole and the other properties are unchecked.", "properties": {"barrier for holes": {"bar": "missed, with an error in a change of 0.63 eV, where 0.5 was allowed and predicting no change gives 1.03", "least_change_taken_as_resolved": "0.65 eV"}}, "failed": {"barrier for electrons": "an error in a change of 1.63 eV, against a bar of 0.50 and 1.60 for predicting no change"}}, "known_limit": "Against 12 measured cases on GaN and SiC, ten of this method's conduction edges were within about 0.8 eV, as often high as low. MgO's was about 3 eV too low, and that of an oxide of Al and Ti 1.5 eV too high. So a change in the barrier for electrons between insulators was no better than predicting none.", "caveats": ["By our own rule, a cell is partly crystallised if its cations' strongest Bragg peak is over half a perfect crystal's. Glassy ones have 0.15 to 0.4 of it, and some lie between.", "The hybrid's gaps of these glasses can miss those of real films by about 2 eV either way. Silica's is 9.9 eV against a measured 8.9 (Afanas'ev and Stesmans, 2000), and MgO's barriers on GaN are 2.3 eV for holes and 0.1 for electrons, against a measured 1.2 and 2.8 (Supardan and colleagues, 2019)."], "against_photoemission": "This very pair wasn't compared. In the check's Al₂O₃ on GaN, the insulator's conduction edge over the channel's valence edge is 0.13 eV above the median of 3 series of measurements (whose values span 0.8 eV), and the barrier for holes is within 0.1 eV of the median of 2 series of measurements (whose values span 0.8 eV). In the check's Al₀.₆₄Ti₀.₃₆O₁.₆₈ on GaN, the insulator's conduction edge over the channel's valence edge is 1.55 eV above one group's measured value, and the barrier for holes is 0.66 eV above one group's measured value. This design may miss by another amount.", "quench_ps": 13.8, "partly_crystallised": false, "strongest_bragg_peak_of_the_cations": 0.194, "barriers_ev": {"electrons": 3.38, "holes": 1.79}, "r2scan_gap_at_one_k_point_ev": 1.401, "largest_force_left_ev_angstrom": 0.06, "structure_from_learned_potential": {"lattice_angstrom": [[9.567, 5.524, 0.0], [-9.567, 5.524, 0.0], [0.0, 0.0, 47.412]], "sites_fractional": [["Ga", 0.9982, 0.4957, 0.5898], ["Ga", 0.1629, 0.834, 0.5922], ["Ga", 0.0044, 0.0063, 0.5899], ["Ga", 0.1705, 0.3333, 0.5907], ["Ga", 0.3389, 0.6701, 0.5916], ["Ga", 0.3354, 0.1659, 0.5875], ["Ga", 0.4984, 0.4988, 0.5933], ["Ga", 0.6732, 0.8421, 0.5936], ["Ga", 0.4972, 0.9939, 0.5909], ["Ga", 0.6754, 0.3419, 0.5928], ["Ga", 0.8338, 0.6722, 0.5917], ["Ga", 0.8417, 0.1711, 0.5923], ["N", 0.1671, 0.6677, 0.5798], ["N", 0.3326, 0.9957, 0.5772], ["N", 0.171, 0.1689, 0.576], ["N", 0.3359, 0.5022, 0.5785], ["N", 0.5059, 0.8355, 0.5776], ["N", 0.5063, 0.3362, 0.5783], ["N", 0.6628, 0.6687, 0.5799], ["N", 0.836, 0.0028, 0.5771], ["N", 0.6682, 0.1682, 0.5813], ["N", 0.8345, 0.5063, 0.5772], ["N", 0.0016, 0.8362, 0.5773], ["N", 0.0053, 0.3326, 0.5769], ["Ga", 0.1668, 0.6671, 0.5375], ["Ga", 0.3328, 0.9986, 0.5364], ["Ga", 0.1663, 0.1667, 0.5359], ["Ga", 0.334, 0.5001, 0.5373], ["Ga", 0.5016, 0.8335, 0.5369], ["Ga", 0.502, 0.335, 0.537], ["Ga", 0.6658, 0.6673, 0.538], ["Ga", 0.8331, 0.9998, 0.5369], ["Ga", 0.6673, 0.1673, 0.538], ["Ga", 0.833, 0.5011, 0.5367], ["Ga", 0.0002, 0.8336, 0.5368], ["Ga", 0.0006, 0.3324, 0.5365], ["N", 0.0, 0.5, 0.5235], ["N", 0.1667, 0.8333, 0.5235], ["N", 0.0, 0.0, 0.5235], ["N", 0.1667, 0.3333, 0.5235], ["N", 0.3333, 0.6667, 0.5235], ["N", 0.3333, 0.1667, 0.5235], ["N", 0.5, 0.5, 0.5235], ["N", 0.6667, 0.8333, 0.5235], ["N", 0.5, 0.0, 0.5235], ["N", 0.6667, 0.3333, 0.5235], ["N", 0.8333, 0.6667, 0.5235], ["N", 0.8333, 0.1667, 0.5235], ["Ga", 0.0, 0.5, 0.4822], ["Ga", 0.1667, 0.8333, 0.4822], ["Ga", 0.0, 0.0, 0.4822], ["Ga", 0.1667, 0.3333, 0.4822], ["Ga", 0.3333, 0.6667, 0.4822], ["Ga", 0.3333, 0.1667, 0.4822], ["Ga", 0.5, 0.5, 0.4822], ["Ga", 0.6667, 0.8333, 0.4822], ["Ga", 0.5, 0.0, 0.4822], ["Ga", 0.6667, 0.3333, 0.4822], ["Ga", 0.8333, 0.6667, 0.4822], ["Ga", 0.8333, 0.1667, 0.4822], ["N", 0.1667, 0.6667, 0.4687], ["N", 0.3333, 1.0, 0.4687], ["N", 0.1667, 0.1667, 0.4687], ["N", 0.3333, 0.5, 0.4687], ["N", 0.5, 0.8333, 0.4687], ["N", 0.5, 0.3333, 0.4687], ["N", 0.6667, 0.6667, 0.4687], ["N", 0.8333, 1.0, 0.4687], ["N", 0.6667, 0.1667, 0.4687], ["N", 0.8333, 0.5, 0.4687], ["N", 0.0, 0.8333, 0.4687], ["N", 1.0, 0.3333, 0.4687], ["Ga", 0.1667, 0.6667, 0.4274], ["Ga", 0.3333, 1.0, 0.4274], ["Ga", 0.1667, 0.1667, 0.4274], ["Ga", 0.3333, 0.5, 0.4274], ["Ga", 0.5, 0.8333, 0.4274], ["Ga", 0.5, 0.3333, 0.4274], ["Ga", 0.6667, 0.6667, 0.4274], ["Ga", 0.8333, 1.0, 0.4274], ["Ga", 0.6667, 0.1667, 0.4274], ["Ga", 0.8333, 0.5, 0.4274], ["Ga", 0.0, 0.8333, 0.4274], ["Ga", 1.0, 0.3333, 0.4274], ["N", 0.0, 0.5, 0.4139], ["N", 0.1667, 0.8333, 0.4139], ["N", 0.0, 0.0, 0.4139], ["N", 0.1667, 0.3333, 0.4139], ["N", 0.3333, 0.6667, 0.4139], ["N", 0.3333, 0.1667, 0.4139], ["N", 0.5, 0.5, 0.4139], ["N", 0.6667, 0.8333, 0.4139], ["N", 0.5, 0.0, 0.4139], ["N", 0.6667, 0.3333, 0.4139], ["N", 0.8333, 0.6667, 0.4139], ["N", 0.8333, 0.1667, 0.4139], ["Ga", 0.0, 0.5, 0.3727], ["Ga", 0.1667, 0.8333, 0.3727], ["Ga", 0.0, 0.0, 0.3727], ["Ga", 0.1667, 0.3333, 0.3727], ["Ga", 0.3333, 0.6667, 0.3727], ["Ga", 0.3333, 0.1667, 0.3727], ["Ga", 0.5, 0.5, 0.3727], ["Ga", 0.6667, 0.8333, 0.3727], ["Ga", 0.5, 0.0, 0.3727], ["Ga", 0.6667, 0.3333, 0.3727], ["Ga", 0.8333, 0.6667, 0.3727], ["Ga", 0.8333, 0.1667, 0.3727], ["N", 0.1667, 0.6667, 0.3592], ["N", 0.3333, 1.0, 0.3592], ["N", 0.1667, 0.1667, 0.3592], ["N", 0.3333, 0.5, 0.3592], ["N", 0.5, 0.8333, 0.3592], ["N", 0.5, 0.3333, 0.3592], ["N", 0.6667, 0.6667, 0.3592], ["N", 0.8333, 1.0, 0.3592], ["N", 0.6667, 0.1667, 0.3592], ["N", 0.8333, 0.5, 0.3592], ["N", 0.0, 0.8333, 0.3592], ["N", 1.0, 0.3333, 0.3592], ["H", 0.3333, 1.0, 0.3376], ["H", 0.1667, 0.1667, 0.3376], ["H", 0.3333, 0.5, 0.3376], ["H", 0.5, 0.8333, 0.3376], ["H", 0.6667, 0.6667, 0.3376], ["H", 0.6667, 0.1667, 0.3376], ["H", 0.8333, 0.5, 0.3376], ["H", 0.0, 0.8333, 0.3376], ["H", 1.0, 0.3333, 0.3376], ["Ga", 0.9946, 0.493, 0.9994], ["Ga", 0.1682, 0.8347, 0.0024], ["Ga", 0.9964, 0.9896, 0.9993], ["Ga", 0.1669, 0.3369, 0.0015], ["Ga", 0.3363, 0.6684, 0.0013], ["Ga", 0.3333, 0.1645, 0.9984], ["Ga", 0.4987, 0.4961, 0.002], ["Ga", 0.6622, 0.8327, 0.0], ["Ga", 0.4984, 0.9998, 0.0014], ["Ga", 0.6668, 0.3344, 0.9994], ["Ga", 0.8371, 0.6646, 0.0004], ["Ga", 0.8371, 0.1645, 0.0012], ["N", 0.1646, 0.6621, 0.0122], ["N", 0.3353, 0.0035, 0.015], ["N", 0.1641, 0.1642, 0.0109], ["N", 0.3342, 0.5009, 0.0148], ["N", 0.4994, 0.8341, 0.0148], ["N", 0.4981, 0.3288, 0.0138], ["N", 0.6674, 0.6663, 0.0121], ["N", 0.8327, 0.9953, 0.0138], ["N", 0.6693, 0.1673, 0.0121], ["N", 0.8322, 0.4968, 0.0143], ["N", 0.9991, 0.8305, 0.0152], ["N", 0.9999, 0.3317, 0.0148], ["Ga", 0.1659, 0.6655, 0.0544], ["Ga", 0.3339, 0.0012, 0.0553], ["Ga", 0.1665, 0.1657, 0.0539], ["Ga", 0.3335, 0.5003, 0.0555], ["Ga", 0.5003, 0.8336, 0.0554], ["Ga", 0.4998, 0.3319, 0.0548], ["Ga", 0.6675, 0.6672, 0.0544], ["Ga", 0.8336, 0.9992, 0.0548], ["Ga", 0.6673, 0.1673, 0.0543], ["Ga", 0.8332, 0.4995, 0.0549], ["Ga", 0.9995, 0.8331, 0.0554], ["Ga", 0.9999, 0.3335, 0.0553], ["N", 0.0, 0.5, 0.0683], ["N", 0.1667, 0.8333, 0.0683], ["N", 0.0, 0.0, 0.0683], ["N", 0.1667, 0.3333, 0.0683], ["N", 0.3333, 0.6667, 0.0683], ["N", 0.3333, 0.1667, 0.0683], ["N", 0.5, 0.5, 0.0683], ["N", 0.6667, 0.8333, 0.0683], ["N", 0.5, 0.0, 0.0683], ["N", 0.6667, 0.3333, 0.0683], ["N", 0.8333, 0.6667, 0.0683], ["N", 0.8333, 0.1667, 0.0683], ["Ga", 0.0, 0.5, 0.1096], ["Ga", 0.1667, 0.8333, 0.1096], ["Ga", 0.0, 0.0, 0.1096], ["Ga", 0.1667, 0.3333, 0.1096], ["Ga", 0.3333, 0.6667, 0.1096], ["Ga", 0.3333, 0.1667, 0.1096], ["Ga", 0.5, 0.5, 0.1096], ["Ga", 0.6667, 0.8333, 0.1096], ["Ga", 0.5, 0.0, 0.1096], ["Ga", 0.6667, 0.3333, 0.1096], ["Ga", 0.8333, 0.6667, 0.1096], ["Ga", 0.8333, 0.1667, 0.1096], ["N", 0.1667, 0.6667, 0.1231], ["N", 0.3333, 1.0, 0.1231], ["N", 0.1667, 0.1667, 0.1231], ["N", 0.3333, 0.5, 0.1231], ["N", 0.5, 0.8333, 0.1231], ["N", 0.5, 0.3333, 0.1231], ["N", 0.6667, 0.6667, 0.1231], ["N", 0.8333, 1.0, 0.1231], ["N", 0.6667, 0.1667, 0.1231], ["N", 0.8333, 0.5, 0.1231], ["N", 0.0, 0.8333, 0.1231], ["N", 1.0, 0.3333, 0.1231], ["Ga", 0.1667, 0.6667, 0.1643], ["Ga", 0.3333, 1.0, 0.1643], ["Ga", 0.1667, 0.1667, 0.1643], ["Ga", 0.3333, 0.5, 0.1643], ["Ga", 0.5, 0.8333, 0.1643], ["Ga", 0.5, 0.3333, 0.1643], ["Ga", 0.6667, 0.6667, 0.1643], ["Ga", 0.8333, 1.0, 0.1643], ["Ga", 0.6667, 0.1667, 0.1643], ["Ga", 0.8333, 0.5, 0.1643], ["Ga", 0.0, 0.8333, 0.1643], ["Ga", 1.0, 0.3333, 0.1643], ["N", 0.0, 0.5, 0.1778], ["N", 0.1667, 0.8333, 0.1778], ["N", 0.0, 0.0, 0.1778], ["N", 0.1667, 0.3333, 0.1778], ["N", 0.3333, 0.6667, 0.1778], ["N", 0.3333, 0.1667, 0.1778], ["N", 0.5, 0.5, 0.1778], ["N", 0.6667, 0.8333, 0.1778], ["N", 0.5, 0.0, 0.1778], ["N", 0.6667, 0.3333, 0.1778], ["N", 0.8333, 0.6667, 0.1778], ["N", 0.8333, 0.1667, 0.1778], ["Ga", 0.0, 0.5, 0.2191], ["Ga", 0.1667, 0.8333, 0.2191], ["Ga", 0.0, 0.0, 0.2191], ["Ga", 0.1667, 0.3333, 0.2191], ["Ga", 0.3333, 0.6667, 0.2191], ["Ga", 0.3333, 0.1667, 0.2191], ["Ga", 0.5, 0.5, 0.2191], ["Ga", 0.6667, 0.8333, 0.2191], ["Ga", 0.5, 0.0, 0.2191], ["Ga", 0.6667, 0.3333, 0.2191], ["Ga", 0.8333, 0.6667, 0.2191], ["Ga", 0.8333, 0.1667, 0.2191], ["N", 0.1667, 0.6667, 0.2326], ["N", 0.3333, 1.0, 0.2326], ["N", 0.1667, 0.1667, 0.2326], ["N", 0.3333, 0.5, 0.2326], ["N", 0.5, 0.8333, 0.2326], ["N", 0.5, 0.3333, 0.2326], ["N", 0.6667, 0.6667, 0.2326], ["N", 0.8333, 1.0, 0.2326], ["N", 0.6667, 0.1667, 0.2326], ["N", 0.8333, 0.5, 0.2326], ["N", 0.0, 0.8333, 0.2326], ["N", 1.0, 0.3333, 0.2326], ["H", 0.3333, 1.0, 0.2541], ["H", 0.1667, 0.1667, 0.2541], ["H", 0.3333, 0.5, 0.2541], ["H", 0.5, 0.8333, 0.2541], ["H", 0.6667, 0.6667, 0.2541], ["H", 0.6667, 0.1667, 0.2541], ["H", 0.8333, 0.5, 0.2541], ["H", 0.0, 0.8333, 0.2541], ["H", 1.0, 0.3333, 0.2541], ["O", 0.0593, 0.669, 0.931], ["B", 0.2032, 0.0537, 0.8059], ["Al", 0.2932, 0.9966, 0.8856], ["Al", 0.0355, 0.19, 0.6522], ["O", 0.6807, 0.7789, 0.8914], ["Al", 0.9486, 0.8456, 0.8255], ["Al", 0.0721, 0.6228, 0.7263], ["O", 0.9703, 0.7546, 0.7998], ["O", 0.6152, 0.5626, 0.7874], ["B", 0.6047, 0.1486, 0.7185], ["B", 0.8189, 0.3044, 0.9023], ["Al", 0.6716, 0.8146, 0.8543], ["O", 0.535, 0.6458, 0.8404], ["Al", 0.3148, 0.2811, 0.6458], ["O", 0.0258, 0.1245, 0.8654], ["B", 0.6874, 0.9141, 0.8974], ["Al", 0.3398, 0.5123, 0.9491], ["O", 0.3687, 0.6937, 0.6293], ["O", 0.0982, 0.1976, 0.9252], ["O", 0.6719, 0.9596, 0.869], ["O", 0.5279, 0.0057, 0.7151], ["O", 0.708, 0.3972, 0.6335], ["O", 0.6672, 0.372, 0.9613], ["O", 0.9365, 0.8224, 0.6803], ["O", 0.8882, 0.5711, 0.7171], ["O", 0.9248, 0.7668, 0.9074], ["Al", 0.83, 0.9866, 0.9489], ["B", 0.8576, 0.4572, 0.6403], ["O", 0.9205, 0.5499, 0.6607], ["O", 0.3842, 0.8123, 0.6717], ["Al", 0.7403, 0.6566, 0.898], ["B", 0.4436, 0.6289, 0.7413], ["O", 0.328, 0.0816, 0.8147], ["O", 0.3067, 0.8099, 0.9246], ["O", 0.0135, 0.0119, 0.6285], ["O", 0.566, 0.7989, 0.7911], ["O", 0.8855, 0.1562, 0.9633], ["Al", 0.8445, 0.5032, 0.9433], ["Al", 0.5973, 0.4378, 0.6545], ["O", 0.7786, 0.8263, 0.8257], ["O", 0.8713, 0.0268, 0.6686], ["O", 0.8238, 0.0037, 0.9118], ["O", 0.3505, 0.1862, 0.7143], ["O", 0.5913, 0.2464, 0.7032], ["O", 0.4571, 0.4637, 0.9638], ["O", 0.5728, 0.9128, 0.9123], ["Al", 0.5565, 0.0392, 0.8875], ["O", 0.0784, 0.6054, 0.7637], ["O", 0.9433, 0.2924, 0.9095], ["O", 0.2155, 0.2684, 0.7488], ["O", 0.0251, 0.5151, 0.8082], ["O", 0.9231, 0.4109, 0.6233], ["Al", 0.2377, 0.1667, 0.9282], ["O", 0.5374, 0.9856, 0.8103], ["O", 0.0388, 0.0518, 0.7213], ["O", 0.4241, 0.4466, 0.871], ["O", 0.351, 0.5104, 0.9127], ["Al", 0.8921, 0.9437, 0.6991], ["B", 0.4264, 0.1902, 0.6915], ["O", 0.5604, 0.6161, 0.7423], ["O", 0.8243, 0.4215, 0.9108], ["O", 0.1908, 0.7908, 0.715], ["O", 0.1761, 0.1752, 0.6708], ["O", 0.3715, 0.0468, 0.6787], ["O", 0.9441, 0.4303, 0.9621], ["O", 0.0911, 0.4948, 0.7098], ["B", 0.3978, 0.8086, 0.644], ["O", 0.4312, 0.941, 0.629], ["O", 0.6578, 0.8732, 0.9616], ["O", 0.1761, 0.8854, 0.966], ["O", 0.1506, 0.0376, 0.78], ["B", 0.1062, 0.3991, 0.6962], ["B", 0.2488, 0.3934, 0.7378], ["B", 0.5724, 0.9226, 0.7912], ["B", 0.1196, 0.0882, 0.856], ["O", 0.3837, 0.677, 0.9625], ["O", 0.9447, 0.1234, 0.774], ["Al", 0.321, 0.0041, 0.6432], ["B", 0.7101, 0.1436, 0.7636], ["B", 0.5438, 0.5482, 0.8587], ["O", 0.1847, 0.9896, 0.9213], ["O", 0.6725, 0.5729, 0.8655], ["O", 0.182, 0.3062, 0.6284], ["O", 0.3383, 0.1528, 0.6263], ["Al", 0.976, 0.1545, 0.8978], ["O", 0.7147, 0.196, 0.8894], ["O", 0.4762, 0.4503, 0.6318], ["O", 0.672, 0.5407, 0.925], ["O", 0.7998, 0.2172, 0.784], ["O", 0.8457, 0.7051, 0.6292], ["O", 0.2179, 0.375, 0.7083], ["O", 0.4154, 0.9843, 0.8619], ["Al", 0.0043, 0.3182, 0.946], ["O", 0.3187, 0.5175, 0.7505], ["O", 0.1479, 0.7993, 0.8886], ["Al", 0.6031, 0.9006, 0.7306], ["B", 0.8024, 0.0096, 0.6429], ["O", 0.885, 0.6611, 0.9634], ["Al", 0.0746, 0.1037, 0.7583], ["O", 0.4522, 0.2936, 0.6703], ["Al", 0.3791, 0.9592, 0.8243], ["O", 0.8688, 0.1423, 0.63], ["O", 0.9708, 0.7986, 0.8594], ["Al", 0.0861, 0.694, 0.7999], ["O", 0.1722, 0.3957, 0.9633], ["Al", 0.5394, 0.3926, 0.9415], ["Al", 0.874, 0.6401, 0.6839], ["O", 0.35, 0.1692, 0.9584], ["Al", 0.2008, 0.1951, 0.7079], ["O", 0.245, 0.8012, 0.8143], ["Al", 0.9872, 0.855, 0.643], ["O", 0.695, 0.8939, 0.6317], ["B", 0.0425, 0.4894, 0.7817], ["O", 0.9504, 0.934, 0.9605], ["O", 0.688, 0.5262, 0.6849], ["O", 0.1529, 0.8645, 0.6328], ["Al", 0.7005, 0.4379, 0.7165], ["O", 0.6259, 0.4431, 0.7472], ["O", 0.2255, 0.0975, 0.8715], ["B", 0.3892, 0.4281, 0.8988], ["O", 0.7487, 0.9067, 0.7187], ["B", 0.5987, 0.5368, 0.7593], ["B", 0.9328, 0.2369, 0.7777], ["B", 0.1723, 0.7458, 0.9155], ["Al", 0.3328, 0.9922, 0.9431], ["Al", 0.0193, 0.8162, 0.944], ["O", 0.4655, 0.9753, 0.9632], ["O", 0.448, 0.746, 0.7319], ["O", 0.6271, 0.9976, 0.7642], ["Al", 0.4788, 0.8427, 0.9441], ["O", 0.0934, 0.0292, 0.828], ["O", 0.0368, 0.3691, 0.7718], ["O", 0.3938, 0.3207, 0.9147], ["O", 0.4365, 0.0704, 0.9106], ["B", 0.0132, 0.7862, 0.8844], ["Al", 0.6252, 0.6973, 0.8059], ["O", 0.7071, 0.2069, 0.7387], ["O", 0.0325, 0.3147, 0.6754], ["Al", 0.3478, 0.8924, 0.6991]]}, "structure_after_r2scan": {"lattice_angstrom": [[9.567, 5.524, 0.0], [-9.567, 5.524, 0.0], [0.0, 0.0, 47.412]], "sites_fractional": [["Ga", 0.9978, 0.496, 0.59], ["Ga", 0.1623, 0.8341, 0.5923], ["Ga", 0.0044, 0.0059, 0.5902], ["Ga", 0.1698, 0.3335, 0.5909], ["Ga", 0.3387, 0.6704, 0.5917], ["Ga", 0.335, 0.1659, 0.588], ["Ga", 0.4982, 0.4988, 0.5934], ["Ga", 0.6728, 0.8423, 0.5936], ["Ga", 0.4967, 0.9943, 0.5913], ["Ga", 0.675, 0.3426, 0.5932], ["Ga", 0.8335, 0.6726, 0.5915], ["Ga", 0.8408, 0.1702, 0.5923], ["N", 0.1669, 0.668, 0.5799], ["N", 0.3322, 0.996, 0.5774], ["N", 0.1709, 0.1692, 0.5762], ["N", 0.3356, 0.5024, 0.5787], ["N", 0.5057, 0.8362, 0.5777], ["N", 0.506, 0.336, 0.5784], ["N", 0.6622, 0.6688, 0.5799], ["N", 0.8362, 0.0029, 0.5772], ["N", 0.6679, 0.1687, 0.5815], ["N", 0.8341, 0.5061, 0.5773], ["N", 0.0019, 0.8367, 0.5772], ["N", 0.0043, 0.3326, 0.5771], ["Ga", 0.1668, 0.6673, 0.5377], ["Ga", 0.3327, 0.9986, 0.5366], ["Ga", 0.1663, 0.1668, 0.5361], ["Ga", 0.3339, 0.5002, 0.5374], ["Ga", 0.5016, 0.8338, 0.5371], ["Ga", 0.5019, 0.3349, 0.5372], ["Ga", 0.6656, 0.6673, 0.5381], ["Ga", 0.8332, 0.9998, 0.537], ["Ga", 0.6671, 0.1673, 0.5381], ["Ga", 0.833, 0.5011, 0.5368], ["Ga", 0.0003, 0.8337, 0.5368], ["Ga", 0.0006, 0.3325, 0.5367], ["N", 0.0, 0.5, 0.5235], ["N", 0.1667, 0.8333, 0.5235], ["N", 0.0, 0.0, 0.5235], ["N", 0.1667, 0.3333, 0.5235], ["N", 0.3333, 0.6667, 0.5235], ["N", 0.3333, 0.1667, 0.5235], ["N", 0.5, 0.5, 0.5235], ["N", 0.6667, 0.8333, 0.5235], ["N", 0.5, 0.0, 0.5235], ["N", 0.6667, 0.3333, 0.5235], ["N", 0.8333, 0.6667, 0.5235], ["N", 0.8333, 0.1667, 0.5235], ["Ga", 0.0, 0.5, 0.4822], ["Ga", 0.1667, 0.8333, 0.4822], ["Ga", 0.0, 0.0, 0.4822], ["Ga", 0.1667, 0.3333, 0.4822], ["Ga", 0.3333, 0.6667, 0.4822], ["Ga", 0.3333, 0.1667, 0.4822], ["Ga", 0.5, 0.5, 0.4822], ["Ga", 0.6667, 0.8333, 0.4822], ["Ga", 0.5, 0.0, 0.4822], ["Ga", 0.6667, 0.3333, 0.4822], ["Ga", 0.8333, 0.6667, 0.4822], ["Ga", 0.8333, 0.1667, 0.4822], ["N", 0.1667, 0.6667, 0.4687], ["N", 0.3333, 1.0, 0.4687], ["N", 0.1667, 0.1667, 0.4687], ["N", 0.3333, 0.5, 0.4687], ["N", 0.5, 0.8333, 0.4687], ["N", 0.5, 0.3333, 0.4687], ["N", 0.6667, 0.6667, 0.4687], ["N", 0.8333, 1.0, 0.4687], ["N", 0.6667, 0.1667, 0.4687], ["N", 0.8333, 0.5, 0.4687], ["N", 0.0, 0.8333, 0.4687], ["N", 1.0, 0.3333, 0.4687], ["Ga", 0.1667, 0.6667, 0.4274], ["Ga", 0.3333, 1.0, 0.4274], ["Ga", 0.1667, 0.1667, 0.4274], ["Ga", 0.3333, 0.5, 0.4274], ["Ga", 0.5, 0.8333, 0.4274], ["Ga", 0.5, 0.3333, 0.4274], ["Ga", 0.6667, 0.6667, 0.4274], ["Ga", 0.8333, 1.0, 0.4274], ["Ga", 0.6667, 0.1667, 0.4274], ["Ga", 0.8333, 0.5, 0.4274], ["Ga", 0.0, 0.8333, 0.4274], ["Ga", 1.0, 0.3333, 0.4274], ["N", 0.0, 0.5, 0.4139], ["N", 0.1667, 0.8333, 0.4139], ["N", 0.0, 0.0, 0.4139], ["N", 0.1667, 0.3333, 0.4139], ["N", 0.3333, 0.6667, 0.4139], ["N", 0.3333, 0.1667, 0.4139], ["N", 0.5, 0.5, 0.4139], ["N", 0.6667, 0.8333, 0.4139], ["N", 0.5, 0.0, 0.4139], ["N", 0.6667, 0.3333, 0.4139], ["N", 0.8333, 0.6667, 0.4139], ["N", 0.8333, 0.1667, 0.4139], ["Ga", 0.0, 0.5, 0.3727], ["Ga", 0.1667, 0.8333, 0.3727], ["Ga", 0.0, 0.0, 0.3727], ["Ga", 0.1667, 0.3333, 0.3727], ["Ga", 0.3333, 0.6667, 0.3727], ["Ga", 0.3333, 0.1667, 0.3727], ["Ga", 0.5, 0.5, 0.3727], ["Ga", 0.6667, 0.8333, 0.3727], ["Ga", 0.5, 0.0, 0.3727], ["Ga", 0.6667, 0.3333, 0.3727], ["Ga", 0.8333, 0.6667, 0.3727], ["Ga", 0.8333, 0.1667, 0.3727], ["N", 0.1667, 0.6667, 0.3592], ["N", 0.3333, 1.0, 0.3592], ["N", 0.1667, 0.1667, 0.3592], ["N", 0.3333, 0.5, 0.3592], ["N", 0.5, 0.8333, 0.3592], ["N", 0.5, 0.3333, 0.3592], ["N", 0.6667, 0.6667, 0.3592], ["N", 0.8333, 1.0, 0.3592], ["N", 0.6667, 0.1667, 0.3592], ["N", 0.8333, 0.5, 0.3592], ["N", 0.0, 0.8333, 0.3592], ["N", 1.0, 0.3333, 0.3592], ["H", 0.3333, 1.0, 0.3376], ["H", 0.1667, 0.1667, 0.3376], ["H", 0.3333, 0.5, 0.3376], ["H", 0.5, 0.8333, 0.3376], ["H", 0.6667, 0.6667, 0.3376], ["H", 0.6667, 0.1667, 0.3376], ["H", 0.8333, 0.5, 0.3376], ["H", 0.0, 0.8333, 0.3376], ["H", 1.0, 0.3333, 0.3376], ["Ga", 0.9919, 0.4927, 0.9989], ["Ga", 0.1667, 0.8348, 0.0023], ["Ga", 0.9945, 0.9892, 0.9992], ["Ga", 0.1644, 0.3369, 0.0012], ["Ga", 0.3346, 0.6682, 0.001], ["Ga", 0.3319, 0.1646, 0.9984], ["Ga", 0.4966, 0.4958, 0.0018], ["Ga", 0.6609, 0.8328, 0.9998], ["Ga", 0.4965, 0.9991, 0.0012], ["Ga", 0.6647, 0.3338, 0.9995], ["Ga", 0.8355, 0.6643, 0.0004], ["Ga", 0.8355, 0.1644, 0.001], ["N", 0.1629, 0.6619, 0.012], ["N", 0.3341, 0.0037, 0.0149], ["N", 0.1626, 0.1645, 0.0109], ["N", 0.3322, 0.5006, 0.0146], ["N", 0.498, 0.8336, 0.0147], ["N", 0.4964, 0.3291, 0.0139], ["N", 0.6657, 0.6661, 0.012], ["N", 0.8314, 0.9954, 0.0138], ["N", 0.6676, 0.1666, 0.0121], ["N", 0.8304, 0.4964, 0.0143], ["N", 0.9978, 0.8306, 0.0152], ["N", 0.9981, 0.3319, 0.0146], ["Ga", 0.1656, 0.6653, 0.0542], ["Ga", 0.3338, 0.0013, 0.0552], ["Ga", 0.1662, 0.1659, 0.0538], ["Ga", 0.3332, 0.5002, 0.0553], ["Ga", 0.5001, 0.8336, 0.0553], ["Ga", 0.4995, 0.332, 0.0547], ["Ga", 0.6672, 0.6672, 0.0542], ["Ga", 0.8334, 0.9992, 0.0547], ["Ga", 0.667, 0.1672, 0.0542], ["Ga", 0.8331, 0.4995, 0.0548], ["Ga", 0.9993, 0.8332, 0.0554], ["Ga", 0.9997, 0.3336, 0.0552], ["N", 0.0, 0.5, 0.0683], ["N", 0.1667, 0.8333, 0.0683], ["N", 0.0, 0.0, 0.0683], ["N", 0.1667, 0.3333, 0.0683], ["N", 0.3333, 0.6667, 0.0683], ["N", 0.3333, 0.1667, 0.0683], ["N", 0.5, 0.5, 0.0683], ["N", 0.6667, 0.8333, 0.0683], ["N", 0.5, 0.0, 0.0683], ["N", 0.6667, 0.3333, 0.0683], ["N", 0.8333, 0.6667, 0.0683], ["N", 0.8333, 0.1667, 0.0683], ["Ga", 0.0, 0.5, 0.1096], ["Ga", 0.1667, 0.8333, 0.1096], ["Ga", 0.0, 0.0, 0.1096], ["Ga", 0.1667, 0.3333, 0.1096], ["Ga", 0.3333, 0.6667, 0.1096], ["Ga", 0.3333, 0.1667, 0.1096], ["Ga", 0.5, 0.5, 0.1096], ["Ga", 0.6667, 0.8333, 0.1096], ["Ga", 0.5, 0.0, 0.1096], ["Ga", 0.6667, 0.3333, 0.1096], ["Ga", 0.8333, 0.6667, 0.1096], ["Ga", 0.8333, 0.1667, 0.1096], ["N", 0.1667, 0.6667, 0.1231], ["N", 0.3333, 1.0, 0.1231], ["N", 0.1667, 0.1667, 0.1231], ["N", 0.3333, 0.5, 0.1231], ["N", 0.5, 0.8333, 0.1231], ["N", 0.5, 0.3333, 0.1231], ["N", 0.6667, 0.6667, 0.1231], ["N", 0.8333, 1.0, 0.1231], ["N", 0.6667, 0.1667, 0.1231], ["N", 0.8333, 0.5, 0.1231], ["N", 0.0, 0.8333, 0.1231], ["N", 1.0, 0.3333, 0.1231], ["Ga", 0.1667, 0.6667, 0.1643], ["Ga", 0.3333, 1.0, 0.1643], ["Ga", 0.1667, 0.1667, 0.1643], ["Ga", 0.3333, 0.5, 0.1643], ["Ga", 0.5, 0.8333, 0.1643], ["Ga", 0.5, 0.3333, 0.1643], ["Ga", 0.6667, 0.6667, 0.1643], ["Ga", 0.8333, 1.0, 0.1643], ["Ga", 0.6667, 0.1667, 0.1643], ["Ga", 0.8333, 0.5, 0.1643], ["Ga", 0.0, 0.8333, 0.1643], ["Ga", 1.0, 0.3333, 0.1643], ["N", 0.0, 0.5, 0.1778], ["N", 0.1667, 0.8333, 0.1778], ["N", 0.0, 0.0, 0.1778], ["N", 0.1667, 0.3333, 0.1778], ["N", 0.3333, 0.6667, 0.1778], ["N", 0.3333, 0.1667, 0.1778], ["N", 0.5, 0.5, 0.1778], ["N", 0.6667, 0.8333, 0.1778], ["N", 0.5, 0.0, 0.1778], ["N", 0.6667, 0.3333, 0.1778], ["N", 0.8333, 0.6667, 0.1778], ["N", 0.8333, 0.1667, 0.1778], ["Ga", 0.0, 0.5, 0.2191], ["Ga", 0.1667, 0.8333, 0.2191], ["Ga", 0.0, 0.0, 0.2191], ["Ga", 0.1667, 0.3333, 0.2191], ["Ga", 0.3333, 0.6667, 0.2191], ["Ga", 0.3333, 0.1667, 0.2191], ["Ga", 0.5, 0.5, 0.2191], ["Ga", 0.6667, 0.8333, 0.2191], ["Ga", 0.5, 0.0, 0.2191], ["Ga", 0.6667, 0.3333, 0.2191], ["Ga", 0.8333, 0.6667, 0.2191], ["Ga", 0.8333, 0.1667, 0.2191], ["N", 0.1667, 0.6667, 0.2326], ["N", 0.3333, 1.0, 0.2326], ["N", 0.1667, 0.1667, 0.2326], ["N", 0.3333, 0.5, 0.2326], ["N", 0.5, 0.8333, 0.2326], ["N", 0.5, 0.3333, 0.2326], ["N", 0.6667, 0.6667, 0.2326], ["N", 0.8333, 1.0, 0.2326], ["N", 0.6667, 0.1667, 0.2326], ["N", 0.8333, 0.5, 0.2326], ["N", 0.0, 0.8333, 0.2326], ["N", 1.0, 0.3333, 0.2326], ["H", 0.3333, 1.0, 0.2541], ["H", 0.1667, 0.1667, 0.2541], ["H", 0.3333, 0.5, 0.2541], ["H", 0.5, 0.8333, 0.2541], ["H", 0.6667, 0.6667, 0.2541], ["H", 0.6667, 0.1667, 0.2541], ["H", 0.8333, 0.5, 0.2541], ["H", 0.0, 0.8333, 0.2541], ["H", 1.0, 0.3333, 0.2541], ["O", 0.058, 0.6694, 0.9311], ["B", 0.1903, 0.0393, 0.8059], ["Al", 0.2895, 0.9963, 0.8855], ["Al", 0.0335, 0.1926, 0.6528], ["O", 0.675, 0.7758, 0.8923], ["Al", 0.9356, 0.8325, 0.8259], ["Al", 0.0657, 0.621, 0.7276], ["O", 0.9551, 0.7353, 0.8014], ["O", 0.5947, 0.5496, 0.7881], ["B", 0.5961, 0.1435, 0.7195], ["B", 0.8147, 0.3036, 0.9019], ["Al", 0.6636, 0.8073, 0.855], ["O", 0.524, 0.6399, 0.8412], ["Al", 0.3124, 0.2802, 0.6462], ["O", 0.0189, 0.1193, 0.8651], ["B", 0.6834, 0.9129, 0.8974], ["Al", 0.3347, 0.5108, 0.9487], ["O", 0.3682, 0.6958, 0.6294], ["O", 0.0931, 0.195, 0.9249], ["O", 0.6666, 0.9549, 0.8689], ["O", 0.5196, 0.0004, 0.7157], ["O", 0.7082, 0.399, 0.6337], ["O", 0.6592, 0.3663, 0.9614], ["O", 0.9306, 0.8202, 0.6806], ["O", 0.8813, 0.5683, 0.7185], ["O", 0.9193, 0.7644, 0.9085], ["Al", 0.8278, 0.9864, 0.9486], ["B", 0.8583, 0.461, 0.641], ["O", 0.9179, 0.5529, 0.6616], ["O", 0.375, 0.8116, 0.6718], ["Al", 0.7344, 0.6533, 0.8986], ["B", 0.4277, 0.6197, 0.7423], ["O", 0.3154, 0.0689, 0.8148], ["O", 0.3045, 0.811, 0.9241], ["O", 0.0108, 0.0097, 0.6288], ["O", 0.5528, 0.788, 0.791], ["O", 0.8821, 0.1557, 0.9631], ["Al", 0.8312, 0.4988, 0.9431], ["Al", 0.5951, 0.4367, 0.655], ["O", 0.7668, 0.8163, 0.8258], ["O", 0.8695, 0.0269, 0.6688], ["O", 0.8202, 0.0032, 0.9116], ["O", 0.3449, 0.188, 0.7147], ["O", 0.5835, 0.2419, 0.7041], ["O", 0.4525, 0.4628, 0.9636], ["O", 0.5695, 0.9133, 0.9124], ["Al", 0.5526, 0.0384, 0.8872], ["O", 0.072, 0.5996, 0.7649], ["O", 0.9392, 0.2918, 0.9092], ["O", 0.2103, 0.263, 0.7516], ["O", 0.0188, 0.5014, 0.8088], ["O", 0.9275, 0.4185, 0.6241], ["Al", 0.232, 0.1645, 0.9282], ["O", 0.523, 0.9752, 0.8097], ["O", 0.0325, 0.0485, 0.7217], ["O", 0.412, 0.4368, 0.8707], ["O", 0.3473, 0.5096, 0.9125], ["Al", 0.8853, 0.941, 0.6994], ["B", 0.4217, 0.1897, 0.6923], ["O", 0.5398, 0.5989, 0.7424], ["O", 0.8202, 0.421, 0.9106], ["O", 0.1826, 0.7885, 0.7157], ["O", 0.1732, 0.1781, 0.6714], ["O", 0.3644, 0.0452, 0.6795], ["O", 0.9371, 0.4291, 0.9619], ["O", 0.0823, 0.4943, 0.7103], ["B", 0.3935, 0.8094, 0.6441], ["O", 0.4294, 0.9424, 0.6293], ["O", 0.6557, 0.8724, 0.9614], ["O", 0.1735, 0.8853, 0.966], ["O", 0.1374, 0.0199, 0.7799], ["B", 0.0948, 0.3954, 0.6974], ["B", 0.2324, 0.3845, 0.7406], ["B", 0.5605, 0.9122, 0.7911], ["B", 0.1102, 0.0802, 0.8556], ["O", 0.3801, 0.6763, 0.9622], ["O", 0.9367, 0.1143, 0.7741], ["Al", 0.3173, 0.0024, 0.6439], ["B", 0.7014, 0.1352, 0.7643], ["B", 0.5327, 0.5417, 0.8592], ["O", 0.1817, 0.989, 0.9215], ["O", 0.6612, 0.5682, 0.8667], ["O", 0.1798, 0.3056, 0.6287], ["O", 0.3346, 0.1509, 0.6267], ["Al", 0.9718, 0.1541, 0.8973], ["O", 0.7109, 0.1947, 0.889], ["O", 0.4747, 0.4486, 0.6319], ["O", 0.6696, 0.5356, 0.9257], ["O", 0.7915, 0.2074, 0.7848], ["O", 0.8436, 0.7047, 0.6289], ["O", 0.196, 0.3621, 0.7112], ["O", 0.4104, 0.9808, 0.8621], ["Al", 0.9981, 0.3185, 0.9457], ["O", 0.3007, 0.5127, 0.7519], ["O", 0.1417, 0.7988, 0.8886], ["Al", 0.5935, 0.8926, 0.7308], ["B", 0.8014, 0.0097, 0.643], ["O", 0.8807, 0.659, 0.9635], ["Al", 0.0683, 0.0959, 0.7589], ["O", 0.4497, 0.2925, 0.6707], ["Al", 0.3676, 0.9485, 0.825], ["O", 0.8684, 0.1427, 0.6301], ["O", 0.9565, 0.7917, 0.8606], ["Al", 0.0749, 0.6802, 0.8014], ["O", 0.1669, 0.395, 0.963], ["Al", 0.5313, 0.3869, 0.9417], ["Al", 0.8698, 0.6386, 0.6855], ["O", 0.3478, 0.17, 0.9584], ["Al", 0.1936, 0.1924, 0.7085], ["O", 0.2303, 0.7893, 0.8168], ["Al", 0.9833, 0.8525, 0.6434], ["O", 0.6941, 0.8942, 0.6316], ["B", 0.0353, 0.4798, 0.7819], ["O", 0.9476, 0.9334, 0.9606], ["O", 0.6838, 0.5232, 0.6858], ["O", 0.15, 0.8635, 0.6329], ["Al", 0.694, 0.4347, 0.7175], ["O", 0.6168, 0.4357, 0.7479], ["O", 0.2177, 0.0908, 0.8707], ["B", 0.3804, 0.4235, 0.8986], ["O", 0.7384, 0.8987, 0.7182], ["B", 0.5821, 0.5245, 0.7599], ["B", 0.9238, 0.2273, 0.7777], ["B", 0.1692, 0.7463, 0.9154], ["Al", 0.3301, 0.992, 0.9428], ["Al", 0.0156, 0.8141, 0.9442], ["O", 0.4613, 0.9734, 0.9631], ["O", 0.4378, 0.7393, 0.7326], ["O", 0.62, 0.989, 0.7645], ["Al", 0.4748, 0.8418, 0.9437], ["O", 0.0809, 0.0167, 0.8279], ["O", 0.0256, 0.3598, 0.7708], ["O", 0.3871, 0.3178, 0.9148], ["O", 0.4333, 0.0713, 0.9105], ["B", 0.006, 0.7841, 0.8851], ["Al", 0.6109, 0.6871, 0.8064], ["O", 0.6977, 0.2004, 0.7399], ["O", 0.0263, 0.3157, 0.6756], ["Al", 0.3398, 0.8897, 0.6997]]}, "definitions": "The barrier for holes is the channel's valence edge less the insulator's, and that for electrons is the insulator's conduction edge less the channel's. By our own rule, the glass's valence edge passes over one filled level for every 20 anions, which in oxides usually puts it 0.2 to 0.7 eV under the highest, and with nitrogen can put it further. Its conduction edge passes over up to as many empty levels that are spread over fewer than ten atoms.", "run_times": ["r²SCAN and HSE06 on the channel's crystal (4 atoms): 11 s on 16 vCPUs (Intel Xeon).", "melt, quench and vibrations of the glass with PET-MAD, 6 runs (125 atoms): 1,230 to 2,895 s each on 4 vCPUs (AMD EPYC, Intel Xeon).", "r²SCAN relaxation of the glass in the DFT code, 6 runs (125 atoms): 151 to 278 s each on 16 vCPUs (AMD EPYC).", "levels of the glass in the DFT code, once with HSE06 and twice with dielectric-dependent PBE0, 6 runs (125 atoms): 172 to 465 s each on 16 vCPUs (AMD EPYC, Intel Xeon).", "melt and quench of the insulator on the channel with PET-MAD, 10 runs (307 atoms): 776 to 2,250 s each on 16 vCPUs (AMD EPYC, Intel Xeon).", "r²SCAN relaxation of the stack in the DFT code, 10 runs (397 atoms): 310 to 923 s each on 16 vCPUs (AMD EPYC)."]}